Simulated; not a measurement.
{"formula": "AuSnAsTe3", "space_group": "P2_1/m", "property": "Mössbauer parameters", "of": {"nucleus": "197Au"}, "method": {"name": "r²SCAN+rVV10", "program": "dft", "known_error": "Those of linear gold(I) were 11 to 38% too small, and those of square-planar gold(III) up to 1.9 mm/s off, most of all where the measured one is near zero."}, "notes": ["Spin–orbit coupling is left out, which can move the gradients at and beside Au, Sn and Te. In our tests it moved some heavy elements' by next to nothing, and Bi's in Bi₂Se₃ by over half.", "The remaining notes are on the crystal's structure and ground state.", "Without spin–orbit coupling, a narrow gap in r²SCAN+rVV10 of a compound of Sb, Te, Hg or Tl can be too wide as well as too narrow."], "values": {"sites": {"Au": {"isomer_shift_mm_per_s": null, "quadrupole_splitting_mm_per_s": -1.39, "Vzz_1e21_V_per_m2": -12.6, "asymmetry": 0.52, "Vzz_axis": "towards a neighbouring Te"}}}, "structure": {"cell": {"a": 8.298, "b": 4.202, "c": 9.796, "beta": 101.61}, "sites": [["Au", "2e", 0.0708, 0.25, 0.0912], ["Sn", "2e", 0.186, 0.25, 0.8017], ["As", "2e", 0.6679, 0.25, 0.6234], ["Te", "2e", 0.0972, 0.25, 0.3713], ["Te", "2e", 0.5768, 0.25, 0.3478], ["Te", "2e", 0.71, 0.25, 0.9663]], "relaxed_in": "r²SCAN+rVV10", "starting_structure": "a calculated one from the Alexandria database"}, "ground_state": {"method": "r²SCAN+rVV10", "program": "dft", "energy_above_hull_meV_per_atom": 97, "magnetic_order": "none"}, "notes_on_the_results": {"notes": ["The parameters are for atoms at rest. Velocities are for the γ ray of 77.3 keV. The splitting has the sign of eQVzz, for the ground level's tabulated quadrupole moment Q of +547 mb (Stone, IAEA, INDC(NDS)-0833, 2021).", "At Au the isomer shift comes out as −0.10 mm/s.", "By Löwdin's projections in the DFT code, Au's d orbitals hold 9.72 electrons, and dxy + dx²−y² − (dxz + dyz)/2 − dz² is +0.01, with z along the axis of Vzz. These counts move charge from anions to cations, so they compare only between sites with like neighbours, and to about 0.03 electron. A positive imbalance makes Vzz more positive, but uneven p orbitals, which aren't counted, often outweigh it.", "The isomer shift is against a source in Pt, from the density at the nucleus by a straight line that is fitted to the measured shifts of 12 sites. It misses those by nearly a fifth of their range, so the shift isn't given as a value."]}, "run_times": {"this_property": ["r²SCAN+rVV10 single point with electric field gradients (12 atoms, 120 k-points): 46 s on 4 vCPUs (Intel Xeon).", "r²SCAN+rVV10 single point (12 atoms, 120 k-points): 17 s on 16 vCPUs (AMD EPYC).", "Together these used 7.6 vCPU-minutes."]}}